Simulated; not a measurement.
{"formula": "BaSiO3", "space_group": "C2/c", "property": "lattice thermal conductivity", "of": {"temperature_K": 300}, "method": {"name": "the phonons' Boltzmann equation with three-phonon, four-phonon and isotope scattering, and wave-like tunnelling between branches, on forces from r²SCAN", "program": "The DFT code, phono3py 4.13 and FourPhonon 1.3, with our own scripts for the force constants", "known_error": "In our test of r²SCAN near 300 K on 44 crystals that are bonded in three dimensions, it lay typically 13% above single crystals' measured values and 50% above polycrystals', and one in ten was off by a factor of 2."}, "notes": ["The crystal is taken as perfectly ordered, and any mixing of its elements on one kind of site, as in a solid solution, would usually lower the conductivity, and greatly if their masses differ widely.", "The conductivity is a mean over directions, for the perfect lattice as it is at 0 K, whether or not that survives to this temperature.", "The force constants were fitted to the forces in 70 randomly displaced supercells, with Born charges found by perturbation theory with r²SCAN.", "The strongest bonds set the cubic forces' share, which says little of a loosely held atom.", "The carriers' medians are weighted by the heat that each mode carries, and that of the free path needn't be the product of the other two. These medians follow whichever modes still carry the heat, so more scattering can raise them.", "Branches are counted from the lowest at each wavevector.", "The phonons' mesh has 210 wavevectors, and a listed mode's share of the heat is that of all its equivalent wavevectors together. The modes nearest Γ also stand for the longer waves that the mesh misses, so their shares, and those of the lowest frequencies, depend on the mesh.", "Tunnelling between branches is in the conductivity, and is left out of the shares of the heat and of the medians.", "An element's sites are numbered in the order in which the structure lists them.", "Wavevectors q are in the reciprocal axes of the conventional cell.", "The remaining notes are on the crystal's structure and ground state.", "The gap in r²SCAN is typically 20 to 30% too narrow, by our tests."], "values": {"conductivity_W_per_m_K": 2.7, "conductivity_by_axis_W_per_m_K": {"a": 2.4, "b": 2.5, "c": 3.0}, "principal_conductivities_W_per_m_K": [2.4, 2.5, 3.2], "isotopically_pure_conductivity_W_per_m_K": 2.7, "conductivity_in_100_nm_grains_W_per_m_K": 1.8, "conductivity_by_axis_within_one_100_nm_grain_W_per_m_K": {"a": 1.7, "b": 1.6, "c": 2.0}, "frequency_below_which_heat_is_carried_in_100_nm_grains_cm-1": {"50%": 52, "90%": 151}, "percent_of_heat_by_the_lowest_three_branches_in_100_nm_grains": 65, "lattice_thermal_diffusivity_mm2_per_s": 1.6, "isochoric_heat_capacity_MJ_per_m3_K": 1.72, "heat_carriers": {"median_free_path_nm": 43, "median_speed_km_per_s": 2.6, "median_lifetime_ps": 12, "percent_of_heat_capacity_that_carries_half_the_heat": 0.59}, "frequency_below_which_heat_is_carried_cm-1": {"50%": 44, "90%": 105}, "percent_of_heat_by_frequency_cm-1": {"0 to 25": 10, "25 to 50": 51, "50 to 75": 22, "75 to 100": 6, "100 to 125": 3, "125 to 150": 1, "150 to 175": 1, "175 to 200": 1, "200 to 225": 1, "over 225": 4}, "percent_of_heat_by_branch": {"1": 30, "2": 19, "3": 26, "4": 3, "5": 6, "6": 1, "7 to 90": 14}, "modes_that_carry_the_most_heat": [{"branch": 3, "at": "q = (0, 0, 1/5)", "equivalent_wavevectors": 2, "frequency_cm-1": 36, "speed_km_per_s": 5.7, "lifetime_ps": 39, "percent_of_heat": 6.0}, {"branch": 3, "at": "q = (0, 1/7, 0)", "equivalent_wavevectors": 2, "frequency_cm-1": 30, "speed_km_per_s": 4.7, "lifetime_ps": 52, "percent_of_heat": 5.5}, {"branch": 1, "at": "q = (0, 1/7, 1/5)", "equivalent_wavevectors": 4, "frequency_cm-1": 24, "speed_km_per_s": 2.6, "lifetime_ps": 55, "percent_of_heat": 3.2}, {"branch": 3, "at": "q = (0, 1/7, 1/5)", "equivalent_wavevectors": 4, "frequency_cm-1": 48, "speed_km_per_s": 5.1, "lifetime_ps": 12, "percent_of_heat": 2.8}, {"branch": 1, "at": "q = (0, 1/7, 0)", "equivalent_wavevectors": 2, "frequency_cm-1": 17, "speed_km_per_s": 2.6, "lifetime_ps": 71, "percent_of_heat": 2.3}, {"branch": 3, "at": "q = (1/3, 0, −1/5)", "equivalent_wavevectors": 2, "frequency_cm-1": 43, "speed_km_per_s": 4.6, "lifetime_ps": 15, "percent_of_heat": 2.2}, {"branch": 1, "at": "q = (1/3, 1/7, −1/5)", "equivalent_wavevectors": 4, "frequency_cm-1": 27, "speed_km_per_s": 2.4, "lifetime_ps": 36, "percent_of_heat": 2.1}, {"branch": 2, "at": "q = (1/3, 0, −1/5)", "equivalent_wavevectors": 2, "frequency_cm-1": 26, "speed_km_per_s": 3.2, "lifetime_ps": 30, "percent_of_heat": 2.0}], "heat_capacity_weighted_anharmonic_linewidth_percent_of_frequency": 2.1, "cubic_forces_at_classical_thermal_displacements_percent_of_harmonic": 14, "four_phonon_percent_of_heat_carrying_phonons_scattering": 5, "tunnelling_percent_of_conductivity": 7}, "structure": {"cell": {"a": 12.977, "b": 7.513, "c": 11.343, "beta": 111.82}, "sites": [["Ba", "4c", 0.25, 0.25, 0], ["Ba", "8f", 0.0879, 0.2376, 0.4991], ["Si", "4e", 0, 0.8208, 0.25], ["Si", "8f", 0.1188, 0.463, 0.2466], ["O", "4e", 0, 0.3796, 0.25], ["O", "8f", 0.0448, 0.0763, 0.8826], ["O", "8f", 0.101, 0.316, 0.748], ["O", "8f", 0.125, 0.4121, 0.1128], ["O", "8f", 0.2145, 0.4122, 0.379]], "relaxed_in": "r²SCAN", "starting_structure": "a calculated one from the Alexandria database"}, "ground_state": {"method": "r²SCAN", "program": "dft", "energy_above_hull_meV_per_atom": 0, "magnetic_order": "none"}, "notes_on_the_results": {"notes": ["The direction of the lowest principal value lies 12° from a.", "The conductivity would be 6% higher without four-phonon scattering, and unchanged in the relaxation-time approximation.", "Our own correction for the longest sound waves, which phono3py's mesh samples poorly, gives 17% of the conductivity.", "The grains' walls are taken to scatter every phonon. The conductivity in grains includes 0.20 W/(m K) of tunnelling, which was calculated again with the walls' scattering added to the modes' widths. The values by axis within one grain include tunnelling.", "Tunnelling isn't calculated again for the mean values without four-phonon scattering and with one isotope of each element, but is held at 0.20 W/(m K).", "By the fitted force constants, the lowest optical mode at Γ is 65 cm⁻¹, moving the atoms mostly along a, with 93% of its kinetic energy on Ba (60% on Ba2 and 33% on Ba1); and the lowest mode of the waves that double the cell, at q = (0, 0, 1/2), is 45 cm⁻¹, with 75% of its kinetic energy on Ba (51% on Ba2 and 24% on Ba1) and 17% on O. A mode can be low because its atoms are heavy, so these shares needn't show which atom is held most loosely.", "A separate calculation of its harmonic spectrum, by frozen waves, found no imaginary mode at its own wavevectors."]}, "run_times": {"this_property": ["Drawing of randomly displaced supercells: 3 s on 4 vCPUs (AMD EPYC).", "r²SCAN single point, 74 runs: from 8 s (90 atoms, 2 k-points) to 42 s (150 atoms, 4 k-points) on 16 vCPUs, summing to 23 min.", "r²SCAN DFPT permittivity and Born charges with their ground state (30 atoms, 18 k-points, further k-points of its own for the field's response): 27 s on 16 vCPUs (AMD EPYC).", "phono3py and FourPhonon, phonon Boltzmann transport with three-phonon scattering and randomly sampled four-phonon processes, after a fit of force constants to given forces (30 atoms, 210 three-phonon q-points): 11 min on 16 vCPUs (Intel Xeon).", "Together these used 9.1 vCPU-hours."]}}